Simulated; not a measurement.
{"formula": "Na2BeSiO4", "space_group": "P2_1/c", "property": "point defect", "of": {"defect": "Na vacancy", "site": ["Na", "4e", 0.2642, 0.6837, 0.1397]}, "method": {"name": "HSE06 supercell at one k-point, with the atoms held where r²SCAN left them after a search in PBEsol, and corrected for its size", "program": "VASP 6.6.1, with our DFT code for the band gap and the permittivities, and pydefect 0.10.1 for the correction", "known_error": "This sort of defect wasn't checked systematically, but donors' levels deeper than 0.1 eV were 0.3 eV from measured ones on average, and anion vacancies' 0.5 eV; it binds localised holes less deeply than our study in r²SCAN, by up to 2 eV in the widest gaps."}, "notes": ["The remaining notes are on the crystal's structure and ground state.", "The gap in r²SCAN is typically 20 to 30% too narrow, by our tests."], "caution": "Some of these results are doubtful; see the notes after them.", "structure": {"cell": {"a": 7.023, "b": 4.938, "c": 9.896, "beta": 90.03}, "sites": [["Na", "4e", 0.0015, 0.2097, 0.1102], ["Na", "4e", 0.2642, 0.6837, 0.1397], ["Be", "4e", 0.499, 0.6582, 0.412], ["Si", "4e", 0.278, 0.156, 0.3419], ["O", "4e", 0.0605, 0.2354, 0.3756], ["O", "4e", 0.3143, 0.6635, 0.8787], ["O", "4e", 0.3174, 0.207, 0.1807], ["O", "4e", 0.4385, 0.168, 0.9254]], "relaxed_in": "r²SCAN", "starting_structure": "a calculated one from the Materials Project"}, "values": {"host_band_gap_eV": 6.53, "stable_charges": [0, -1], "further_charges_may_be_stable": true, "transition_levels": [{"charges": "0/-1", "above_valence_band_eV": 0.66, "below_conduction_band_eV": 5.86}]}, "ground_state": {"method": "r²SCAN", "program": "our DFT code", "energy_above_hull_meV_per_atom": 0, "magnetic_order": "none"}, "notes_on_the_results": {"notes": ["Charges from +1 to −1 were calculated, in a supercell of 128 atoms whose images lie 12.1 Å apart. There, at one mean-value k-point, away from Γ, VASP relaxed seven defect structures with PBEsol, and then, with r²SCAN, the best at each charge that the defect held. A relaxation stops, often at its first step in the second functional, once it is predicted to gain under 4 meV more in the first or 8 meV in the second, and that gain is counted. One that runs out of steps may have up to 50 meV left. The size correction (after Kumagai and Oba) uses a static permittivity of 4.8 to 7.7 by axis. Of two sites it is on the one that is lowest at a charge of −1, by 0.13 eV in PBEsol. Its other charges were started only there, and on another site its levels may differ.", "VASP then ran HSE06 on two of the defect's structures and on the perfect cell, with the atoms held. Those are the states that were stable in r²SCAN or might become so, and the hybrid hasn't tested any other charge. The valence-band top is the perfect cell's highest level, moved by r²SCAN's step from its k-point to the true top, and the gap of 6.5 eV is HSE06's by our DFT code.", "As the Fermi level rises through the gap, the defect's charge goes from 0 to −1. (0/−1) lies 0.66 eV above the valence-band top and 5.86 eV below the conduction-band bottom. No positive state was found to be stable in the gap (but no starting structure put a second hole into the first one's distortion).", "Counting from the valence-band top, the study from r²SCAN's energies, in the same gap, has (0/−1) at 1.84 eV. That study's energy at a charge of 0 isn't plain r²SCAN's, whose self-interaction tends to spread a carrier. The trapped hole's energy is taken from its orbital, as calculated in the same structure without that carrier.", "At a charge of −1, its 6 nearest O (at first 2.30 to 2.64 Å away) move about 0.1 Å outwards. At a charge of 0, with one unpaired electron and 77% of the atoms' spin on one O, its 6 nearest O (at first 2.30 to 2.64 Å away) move about 0.1 Å outwards.", "With self-interaction taken out, the study in r²SCAN traps a hole 1.84 eV from the valence-band top, at a charge of 0. Methods can differ by half an eV or more on such a carrier, even on one structure.", "HSE06 often makes so wide a gap too narrow, by a few tenths of an eV or, in the widest, by over 2 eV, so levels may lie further from one edge or both than is given, and one just inside the true gap may be missed."]}, "run_times": {"this_property": ["Our DFT code, r²SCAN single point (32 atoms, 32 k-points): 15 s on 4 vCPUs (Intel Xeon 6975P-C).", "Our DFT code, HSE06 single point with band energies (32 atoms, 18 k-points, bands at 1 k-point): 2.2 min on 16 vCPUs (Intel Xeon).", "Our DFT code, r²SCAN single point with band energies (32 atoms, 72 k-points, bands at 4 k-points): 41 s on 4 vCPUs (Intel Xeon Platinum 8488C).", "Our DFT code, r²SCAN DFPT Γ-point phonons, permittivity and Born charges with their ground state (32 atoms, 32 k-points, further k-points of its own for the field's response): 40 s on 16 vCPUs (AMD EPYC).", "pydefect, finite-size charge corrections, 16 runs: 2 to 3 s each on 4 vCPUs (AMD EPYC), summing to 36 s.", "Its runs, timed or not, include those on the perfect crystal, and the semilocal search for the defect's structures."]}}